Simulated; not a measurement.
{"material": "amorphous SiO₂/largely crystalline HfO₂ with an oxide layer of 50% Ga and 50% Sc", "family": "dipole layers between amorphous silica and largely crystalline hafnia", "design": {"dopant": "Ga", "codopant": "Sc", "share": 50}, "added_cations_1e14_per_cm2": {"Ga": 3.63, "Sc": 3.63}, "method": "Learned potentials made this structure. NEP89 quenched the two films, and PET-MAD relaxed them, and then, with every mass set to 25 u, melted the middle of the stack at 5000 K, held it at 3200 K for 4.5 ps, cooled it to 1400 K in 9 ps and then to 100 K, and relaxed it. r²SCAN at 500 eV (PAW, Γ point, dipole correction) then relaxed it for up to 12 steps, towards 0.12 eV/Å. Atoms tagged 0 stayed where the potentials put them, and those tagged 2 moved as one body. The undoped stacks' and crystalline oxides' values were calculated beforehand in the DFT code, with the same PAW files. A threshold shift is the vacuum step of a blank, which is the same stack with a layer of HfO₂, less this stack's.", "check_against_measurements": "This method missed its check: for six elements, differences between mean shifts were 0.32 V off, where 0.25 was allowed and predicting no change gives 0.44. That supports a large change's direction, and not its size. The other quantities are unchecked. No measured shift was compared for Ga. Measured with Sc alone, in other stacks: −0.05 V for a whole film of its oxide, with fixed charge taken out (Adachi et al., ECS Transactions 11(4), 157, 2007).", "limits": "There is no silicon channel, gate metal or fixed charge, and the layer was put at the interface by hand. The potentials have no explicit long-range electrostatics. PET-MAD's energies favour large dipoles more than r²SCAN's do, so it probably exaggerates differences between layers. The slab's free faces can set its gap. The melt's height is fixed by an assumed volume for each oxide, which the added thickness mostly repeats.", "note": "This is one small glass. Its step scatters from glass to glass by 0.6 to 1.2 V, depending on the layer, so only the mean of many is a prediction. A state's shares are as the DFT code divides it among the atoms, and another division would give other shares.", "zero_of_the_shifts": "The blank only adds HfO₂ to HfO₂, which should shift nothing, yet its vacuum step lies 0.26 ± 0.05 V from that of the stack with no layer, for an unknown cause. So the zero of these shifts is unsure by about that much, and those from the blank were mostly more negative than the measured ones. This layer's mean shift is negative from the blank and positive from the stack with no layer, so the calculation doesn't show which way it moves a threshold.", "threshold_shift_of_all_cells_V": {"mean": -0.052, "standard_error": 0.061, "cells": 126, "mean_from_the_stack_with_no_layer": 0.207}, "r2SCAN": {"vacuum_step_hafnia_less_silica_eV": -1.848, "slab_gap_eV": 3.86, "highest_filled_state_shares": {"O": 0.96, "Si": 0.0, "Hf": 0.04, "Ga": 0.0, "Sc": 0.0}, "lowest_empty_state_shares": {"O": 0.42, "Si": 0.0, "Hf": 0.57, "Ga": 0.0, "Sc": 0.01}, "threshold_shift_V": -0.537, "largest_force_left_eV_per_angstrom": 0.103, "dopants": {"Ga": {"effective_coordination_number": 3.92, "oxygen_bond_angstrom": 1.859, "share_of_its_oxygens_on_Si": 0.31, "share_of_its_oxygens_on_Hf": 0.69}, "Sc": {"effective_coordination_number": 4.87, "oxygen_bond_angstrom": 2.073, "share_of_its_oxygens_on_Si": 0.44, "share_of_its_oxygens_on_Hf": 0.67}}, "Si_O_Si_bridges": 40, "oxygens_on_one_Si": 16, "O_O_bonds": 0}, "structure_from_the_learned_potentials": {"cell_angstrom": [10.5, 10.5, 29.0], "elements": "O Si Si Si O O O Si O O O Si Si O Si O Si Si Si O Si O O Si O O O Si Si O O O O O Si O O Si O O Si O O O O Si O O Si O O O O Si O Si O O O Si Si O O Si O O O O O O O O Hf O O Hf O O O O Hf O O Hf Hf O Hf O O O Hf O Hf O O O O O Hf O Hf O O O Hf O O Hf O O Hf Hf O O Hf O O O O Hf Hf O O O O Hf O Hf O O Hf O O O Hf O O O Hf O Hf O O Hf O Ga O O Sc O Sc O O O Ga Sc O Sc O O O O Ga Ga", "tags": "11100011111001000110111001011001110001011000001100101011000001110010000121212211121221122211111221212111221211112122221122111122221211222222112111111111111111111111", "positions_angstrom": [[8.769, 4.898, 16.369], [4.695, 4.017, 11.61], [6.378, 7.366, 9.439], [1.159, 3.825, 6.167], [6.919, 7.622, 6.183], [6.469, 1.469, 6.404], [10.348, 4.194, 10.137], [10.347, 4.411, 11.754], [9.532, 0.55, 15.719], [7.734, 10.247, 11.228], [7.994, 2.953, 18.997], [8.874, 3.632, 6.493], [10.361, 4.846, 8.668], [4.706, 1.024, 17.089], [3.841, 4.795, 5.971], [1.033, 4.197, 7.754], [7.846, 0.888, 7.082], [7.213, 0.857, 10.152], [4.663, 9.923, 10.099], [4.77, 3.497, 5.572], [7.608, 2.987, 12.134], [10.099, 0.525, 10.675], [3.902, 10.115, 11.587], [8.081, 8.376, 7.067], [1.217, 0.791, 8.404], [8.896, 3.924, 12.331], [1.856, 8.238, 7.585], [7.292, 4.239, 16.109], [0.624, 10.373, 9.597], [8.982, 2.022, 6.786], [10.392, 9.069, 9.037], [6.325, 4.029, 12.035], [5.408, 8.524, 10.092], [7.426, 1.92, 13.311], [2.26, 1.358, 7.301], [3.602, 4.779, 7.57], [3.718, 9.927, 8.794], [9.273, 10.023, 11.69], [2.317, 4.683, 5.379], [7.635, 2.312, 10.671], [9.676, 7.291, 12.705], [7.567, 8.204, 8.626], [1.594, 2.268, 6.152], [10.159, 4.002, 5.541], [4.715, 6.122, 5.649], [6.066, 3.047, 6.455], [5.216, 7.121, 14.175], [5.604, 0.725, 10.09], [0.318, 7.854, 8.06], [0.245, 6.421, 8.834], [1.749, 9.732, 10.535], [8.157, 9.908, 6.526], [1.94, 10.258, 13.187], [4.162, 3.597, 8.513], [9.545, 10.41, 13.265], [10.22, 4.17, 16.532], [7.372, 3.883, 5.931], [3.384, 2.216, 8.114], [7.768, 0.681, 8.667], [3.17, 9.232, 7.418], [5.41, 7.195, 6.659], [4.243, 4.007, 10.058], [6.736, 6.481, 10.716], [2.44, 9.335, 11.899], [5.585, 6.609, 8.174], [2.811, 0.039, 6.525], [4.122, 2.659, 12.222], [9.612, 7.793, 6.94], [8.996, 4.578, 7.815], [4.389, 8.449, 6.727], [5.712, 3.369, 8.027], [7.551, 2.622, 16.038], [4.158, 0.055, 23.193], [9.725, 0.146, 18.074], [5.631, 0.056, 21.808], [9.881, 10.229, 19.972], [2.866, 8.812, 23.565], [8.151, 7.054, 21.613], [0.721, 5.348, 16.968], [6.589, 8.795, 19.951], [8.529, 9.204, 17.028], [8.154, 3.555, 21.614], [9.232, 5.722, 19.385], [4.159, 3.556, 23.195], [6.743, 5.308, 22.099], [1.223, 5.115, 19.786], [0.603, 9.756, 14.894], [5.626, 7.056, 21.805], [0.06, 1.805, 23.616], [0.059, 8.807, 23.618], [3.569, 1.146, 13.268], [7.184, 0.178, 17.919], [5.875, 3.731, 19.215], [5.832, 1.783, 19.935], [4.118, 4.482, 19.232], [2.905, 0.056, 21.607], [5.306, 8.804, 23.621], [10.16, 3.127, 17.794], [9.41, 3.555, 23.196], [0.116, 7.883, 13.917], [1.492, 5.31, 22.094], [10.354, 1.754, 20.118], [6.303, 4.584, 17.373], [1.859, 7.315, 17.985], [1.496, 1.807, 22.092], [0.375, 7.059, 21.803], [10.208, 8.492, 16.271], [6.746, 1.806, 22.101], [3.831, 9.61, 18.837], [9.124, 8.393, 19.008], [5.626, 6.702, 16.098], [7.631, 7.029, 19.338], [5.63, 3.556, 21.808], [6.671, 5.364, 20.019], [1.495, 8.808, 22.091], [0.38, 0.057, 21.802], [0.057, 5.307, 23.618], [5.304, 5.307, 23.621], [4.9, 8.683, 16.459], [9.765, 3.697, 19.8], [9.408, 7.056, 23.195], [8.157, 0.05, 21.615], [3.925, 6.173, 16.862], [2.551, 3.247, 17.303], [4.309, 5.389, 12.344], [5.557, 10.441, 19.198], [2.903, 3.558, 21.611], [9.413, 0.053, 23.194], [8.117, 5.308, 23.569], [8.12, 1.808, 23.57], [8.584, 1.737, 17.52], [2.863, 5.312, 23.564], [0.888, 8.947, 20.05], [4.918, 0.403, 14.304], [6.744, 8.806, 22.098], [2.899, 7.065, 21.609], [0.378, 3.558, 21.803], [2.867, 1.809, 23.564], [4.156, 7.058, 23.194], [5.307, 1.806, 23.621], [3.004, 8.797, 17.225], [8.204, 6.943, 13.222], [8.117, 8.805, 23.571], [2.648, 5.036, 18.085], [7.256, 7.488, 17.338], [8.23, 0.72, 14.379], [0.08, 3.389, 15.198], [2.044, 0.023, 16.377], [3.348, 6.667, 13.549], [2.029, 5.479, 14.489], [6.502, 6.126, 12.744], [9.678, 8.471, 11.573], [1.054, 3.59, 12.436], [2.253, 8.247, 15.278], [3.012, 1.679, 16.544], [0.407, 7.034, 19.377], [6.582, 5.121, 14.952], [0.934, 6.844, 15.593], [2.68, 2.262, 14.685], [7.293, 9.903, 15.392], [10.439, 5.993, 12.097], [2.598, 7.812, 12.181], [1.553, 3.718, 14.188], [5.554, 10.348, 15.895]]}, "structure_after_r2SCAN": {"cell_angstrom": [10.5, 10.5, 29.0], "elements": "O Si Si Si O O O Si O O O Si Si O Si O Si Si Si O Si O O Si O O O Si Si O O O O O Si O O Si O O Si O O O O Si O O Si O O O O Si O Si O O O Si Si O O Si O O O O O O O O Hf O O Hf O O O O Hf O O Hf Hf O Hf O O O Hf O Hf O O O O O Hf O Hf O O O Hf O O Hf O O Hf Hf O O Hf O O O O Hf Hf O O O O Hf O Hf O O Hf O O O Hf O O O Hf O Hf O O Hf O Ga O O Sc O Sc O O O Ga Sc O Sc O O O O Ga Ga", "tags": "11100011111001000110111001011001110001011000001100101011000001110010000121212211121221122211111221212111221211112122221122111122221211222222112111111111111111111111", "positions_angstrom": [[8.684, 4.986, 16.2], [4.701, 4.085, 11.584], [6.375, 7.381, 9.424], [1.159, 3.825, 6.167], [6.919, 7.622, 6.183], [6.469, 1.469, 6.404], [10.327, 4.184, 10.123], [10.337, 4.437, 11.724], [9.454, 0.674, 15.593], [7.685, 10.309, 11.218], [7.887, 3.094, 18.785], [8.874, 3.632, 6.493], [10.361, 4.846, 8.668], [4.641, 1.101, 17.007], [3.841, 4.795, 5.971], [1.033, 4.197, 7.754], [7.846, 0.888, 7.082], [7.184, 0.915, 10.126], [4.673, 9.948, 10.08], [4.77, 3.497, 5.572], [7.589, 3.053, 12.069], [10.055, 0.552, 10.623], [3.902, 10.143, 11.562], [8.081, 8.376, 7.067], [1.217, 0.791, 8.404], [8.902, 3.935, 12.32], [1.856, 8.238, 7.585], [7.209, 4.332, 15.935], [0.599, 10.39, 9.575], [8.982, 2.022, 6.786], [10.392, 9.069, 9.037], [6.327, 4.111, 11.981], [5.434, 8.559, 10.087], [7.352, 1.97, 13.221], [2.26, 1.358, 7.301], [3.602, 4.779, 7.57], [3.718, 9.927, 8.794], [9.229, 10.044, 11.62], [2.317, 4.683, 5.379], [7.612, 2.379, 10.607], [9.651, 7.33, 12.642], [7.567, 8.204, 8.626], [1.594, 2.268, 6.152], [10.159, 4.002, 5.541], [4.715, 6.122, 5.649], [6.066, 3.047, 6.455], [5.178, 7.261, 14.109], [5.578, 0.775, 10.054], [0.318, 7.854, 8.06], [0.245, 6.421, 8.834], [1.727, 9.796, 10.527], [8.157, 9.908, 6.526], [1.92, 10.303, 13.138], [4.162, 3.597, 8.513], [9.526, 10.442, 13.187], [10.141, 4.285, 16.388], [7.372, 3.883, 5.931], [3.384, 2.216, 8.114], [7.768, 0.681, 8.667], [3.17, 9.232, 7.418], [5.41, 7.195, 6.659], [4.236, 4.057, 10.042], [6.736, 6.503, 10.701], [2.437, 9.376, 11.864], [5.585, 6.609, 8.174], [2.811, 0.039, 6.525], [4.149, 2.719, 12.194], [9.612, 7.793, 6.94], [8.996, 4.578, 7.815], [4.389, 8.449, 6.727], [5.712, 3.369, 8.027], [7.437, 2.718, 15.896], [3.982, 0.195, 23.018], [9.667, 0.252, 17.916], [5.454, 0.196, 21.633], [9.739, 10.351, 19.803], [2.689, 8.953, 23.39], [7.974, 7.194, 21.438], [0.615, 5.469, 16.861], [6.437, 8.926, 19.772], [8.461, 9.284, 16.894], [7.977, 3.695, 21.439], [9.11, 5.859, 19.252], [3.982, 3.696, 23.02], [6.566, 5.448, 21.924], [1.102, 5.25, 19.632], [0.559, 9.846, 14.791], [5.449, 7.197, 21.63], [-0.117, 1.945, 23.441], [-0.118, 8.947, 23.443], [3.54, 1.207, 13.19], [7.122, 0.287, 17.748], [5.799, 3.853, 19.028], [5.75, 1.911, 19.764], [4.025, 4.562, 19.072], [2.728, 0.196, 21.432], [5.13, 8.944, 23.446], [10.081, 3.242, 17.647], [9.234, 3.695, 23.021], [0.119, 7.958, 13.811], [1.315, 5.45, 21.918], [10.203, 1.888, 19.954], [6.213, 4.729, 17.188], [1.802, 7.406, 17.868], [1.319, 1.948, 21.917], [0.198, 7.199, 21.628], [10.15, 8.59, 16.159], [6.569, 1.946, 21.926], [3.672, 9.782, 18.76], [8.989, 8.532, 18.886], [5.57, 6.781, 16.007], [7.503, 7.164, 19.206], [5.454, 3.697, 21.633], [6.517, 5.509, 19.84], [1.318, 8.948, 21.916], [0.203, 0.197, 21.627], [-0.12, 5.447, 23.443], [5.127, 5.447, 23.446], [4.856, 8.781, 16.452], [9.628, 3.831, 19.626], [9.232, 7.196, 23.02], [7.98, 0.19, 21.44], [3.853, 6.251, 16.72], [2.47, 3.355, 17.152], [4.299, 5.445, 12.327], [5.427, 10.588, 18.998], [2.726, 3.698, 21.436], [9.236, 0.194, 23.019], [7.94, 5.448, 23.394], [7.943, 1.948, 23.395], [8.534, 1.836, 17.336], [2.686, 5.452, 23.389], [0.756, 9.079, 19.872], [4.863, 0.469, 14.247], [6.567, 8.946, 21.923], [2.722, 7.205, 21.434], [0.201, 3.698, 21.628], [2.69, 1.949, 23.389], [3.979, 7.198, 23.018], [5.13, 1.946, 23.446], [2.932, 8.911, 17.145], [8.198, 6.991, 13.212], [7.94, 8.945, 23.396], [2.562, 5.143, 17.946], [7.194, 7.573, 17.198], [8.169, 0.758, 14.24], [0.028, 3.498, 15.07], [1.965, 0.121, 16.296], [3.323, 6.739, 13.506], [1.994, 5.555, 14.429], [6.471, 6.217, 12.716], [9.6, 8.488, 11.494], [1.073, 3.638, 12.375], [2.221, 8.348, 15.193], [2.933, 1.765, 16.444], [0.29, 7.157, 19.216], [6.501, 5.204, 14.778], [0.895, 6.949, 15.491], [2.639, 2.313, 14.596], [7.24, 9.938, 15.246], [10.407, 6.023, 12.053], [2.584, 7.848, 12.113], [1.549, 3.793, 14.124], [5.527, 10.414, 15.815]]}, "run_times": ["melt and quench of 2 cells with the learned potential PET-MAD, 64 runs (164 atoms): 2,582 to 6,351 s each on 4 vCPUs (AMD EPYC, Intel Xeon).", "r²SCAN relaxation, 127 runs (164 atoms): 113 to 1,102 s each on 16 vCPUs (AMD EPYC, Intel Xeon).", "HSE06 single point, 4 runs (164 atoms): 692 to 893 s each on 16 vCPUs (AMD EPYC, Intel Xeon)."]}